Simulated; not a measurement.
{"formula": "K2TaO3F", "space_group": "I4mm", "property": "effective masses", "method": {"name": "r²SCAN without spin–orbit coupling or phonons, as the bare bands' conductivity masses, averaged over each edge's carriers at 300 K", "program": "The DFT code and BoltzTraP2 26.3.1", "known_error": "In our tests against HSE06 with spin–orbit coupling, r²SCAN's mean masses were 8% off for the electrons of 12 semiconductors and 13% off for the holes of nine, which were mostly too light."}, "notes": ["A carrier's mass is the harmonic mean over directions.", "The distance to the next band is the least at one k-point, among the states within 0.1 eV of the edge.", "Values are capped at 50 mₑ. A heavier mass is only rough, and the interpolation's noise can make it far too light.", "Coordinates of k are in the reciprocal axes of the conventional cell.", "The remaining notes are on the crystal's structure and ground state.", "The gap in r²SCAN is typically 20 to 30% too narrow, by our tests."], "structure": {"cell": {"a": 3.95, "c": 13.702}, "sites": [["K", "2a", 0, 0, 0], ["K", "2a", 0, 0, 0.3084], ["Ta", "2a", 0, 0, 0.6465], ["O", "2a", 0, 0, 0.513], ["O", "4b", 0, 0.5, 0.1631], ["F", "2a", 0, 0, 0.809]], "relaxed_in": "r²SCAN", "starting_structure": "a calculated one, made by putting other elements into a structure from the Materials Project or the Crystallography Open Database and relaxing it with the learned potential PET-OMat"}, "values": {"electron_mass_mₑ": 0.47, "electron_masses_by_direction_mₑ": {"in the ab plane": 0.32, "along c": "over 50"}, "electron_density_of_states_mass_mₑ": 1.5, "effective_density_of_conduction_states_at_300_K_per_cm3": 4.8e+19, "conduction_bottom_at": "Γ", "distance_to_the_next_conduction_band_eV": 1.71, "hole_mass_mₑ": 1.7, "hole_masses_by_direction_mₑ": {"in the ab plane": 1.1, "along c": "over 50"}, "hole_density_of_states_mass_mₑ": 3.6, "effective_density_of_valence_states_at_300_K_per_cm3": 1.7e+20, "valence_top_at": "zone-boundary point k = (0.5, 0.5, 0.5)", "distance_to_the_next_valence_band_eV": 0.61}, "ground_state": {"method": "r²SCAN", "program": "dft", "energy_above_hull_meV_per_atom": 4, "magnetic_order": "none"}, "notes_on_the_results": {"notes": ["Electrons, whose edge lies at Γ: 0.32 mₑ in the ab plane and 10000 along c, with a harmonic mean of 0.47. Their density-of-states mass, with all bands and valleys, is 1.53 mₑ. At the edge's own wavevector, the next band lies 1.83 eV higher. Among the states within 0.1 eV of the edge, that vertical distance falls to about 1.71 eV.", "Holes, whose edge lies at the zone-boundary point k = (0.5, 0.5, 0.5): 1.11 mₑ in the ab plane and over 13000 along c, with a harmonic mean of 1.67. Their density-of-states mass, with all bands and valleys, is 3.64 mₑ. At the edge's own wavevector, the next band lies 0.74 eV lower. Among the states within 0.1 eV of the edge, that vertical distance falls to about 0.61 eV."]}, "run_times": {"this_property": ["r²SCAN single point with band energies, 5 runs (7 atoms, 100 k-points): from 9 s (bands at 2 k-points) to 25 s (bands at 240 k-points) on 4 vCPUs (Intel Xeon), summing to 98 s.", "r²SCAN single point with band energies, 2 runs (7 atoms, 100 k-points, bands at 320 k-points): 7 to 11 s each on 16 vCPUs (Intel Xeon).", "BoltzTraP2, band interpolation and Boltzmann transport (7 atoms, 2 bands, 642 irreducible k-points): 29 s on 4 vCPUs (AMD EPYC).", "Together these used 13 vCPU-minutes."]}}